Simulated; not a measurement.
{"formula": "Hf5IrZn4", "space_group": "P4/mmm", "property": "relaxed structure and formation energy", "method": {"name": "r²SCAN", "program": "dft", "known_error": "On alloys and other crystals with few anions or none in our tests, it missed measured formation enthalpies by 0.05 eV per atom and volumes by 1.5% on average. Its competing phases and elements may have used any of our builds. Put on one zero, their energies agreed within 0.13 meV per atom in nine of ten, but about one magnetic run in fifty ended in another state."}, "notes": ["A learned potential took the relaxation's first steps, and DFT finished it. No distortion of lower symmetry was looked for, except any that an order of spins or orbitals brings, so the crystal may be unstable against one.", "The values with spin–orbit coupling rest on a further run, with no atom moved. All the others leave it out.", "The hull is built from a list of measured and predicted phases of these elements, in the same method. Most of those were relaxed by a learned potential and then loosely by DFT, which in a few left the potential's cell as it was.", "In our tests the cohesive energies of 22 transition metals missed by 0.4 eV per atom on average, and a compound carries its elements' errors in proportion.", "The states at the Fermi level are averaged over about 0.1 eV.", "A label such as Hf1 counts that element's sites, in the structure's order.", "The formation energy is relative to hcp Hf, fcc Ir and hcp Zn.", "Our list of phases has no other structure of this formula, so none was compared."], "structure": {"cell": {"a": 3.307, "c": 16.094}, "sites": [["Hf", "1a", 0, 0, 0], ["Hf", "2g", 0, 0, 0.2009], ["Hf", "2g", 0, 0, 0.4026], ["Ir", "1d", 0.5, 0.5, 0.5], ["Zn", "2h", 0.5, 0.5, 0.1], ["Zn", "2h", 0.5, 0.5, 0.3003]], "relaxed_in": "r²SCAN", "before_relaxation": {"source": "a calculated one from the Alexandria database", "space_group": "P4/mmm", "cell": {"a": 3.314, "c": 16.333}, "sites": [["Hf", "1a", 0, 0, 0], ["Hf", "2g", 0, 0, 0.2011], ["Hf", "2g", 0, 0, 0.4029], ["Ir", "1d", 0.5, 0.5, 0.5], ["Zn", "2h", 0.5, 0.5, 0.1002], ["Zn", "2h", 0.5, 0.5, 0.3004]]}}, "values": {"formation_energy_eV_per_atom": -0.384, "energy_above_hull_meV_per_atom": 45, "cohesive_energy_eV_per_atom": 4.87, "band_gap_eV": 0.0, "states_at_fermi_level_per_eV_per_atom": 0.34, "unenhanced_sommerfeld_coefficient_mJ_per_K2_per_mol_of_atoms": 0.79, "density_g_per_cm3": 12.7, "volume_Å3_per_atom": 17.6, "magnetic_order": "none", "formation_energy_with_spin_orbit_eV_per_atom": -0.387, "band_gap_with_spin_orbit_eV": 0.0, "states_at_fermi_level_with_spin_orbit_per_eV_per_atom": 0.32, "dimensions_of_bonding": 3, "is_polar": false, "nearest_neighbours_Å": {"Hf–Ir": 2.82, "Hf–Zn": 2.83}, "neighbours": {"Hf1": "8 Zn at 2.84 Å and 6 Hf (2 at 3.23 and 4 at 3.31 Å)", "Hf2": "8 Zn (4 at 2.83 and 4 at 2.85 Å) and 6 Hf (1 at 3.23, 1 at 3.25 and 4 at 3.31 Å)", "Hf3": "4 Ir at 2.82 Å, 4 Zn at 2.86 Å and 6 Hf (1 at 3.14, 1 at 3.25 and 4 at 3.31 Å)", "Ir": "8 Hf at 2.82 Å, 2 Zn at 3.21 Å and 4 Ir at 3.31 Å", "Zn1": "8 Hf (4 at 2.84 and 4 at 2.85 Å) and 6 Zn (1 at 3.22, 1 at 3.23 and 4 at 3.31 Å)", "Zn2": "8 Hf (4 at 2.83 and 4 at 2.86 Å), 1 Ir at 3.21 Å and 5 Zn (1 at 3.23 and 4 at 3.31 Å)"}, "lowest_mixture_of_other_formulas": [{"formula": "Hf6Zn7", "space_group": "R-3m", "share_of_atoms": 0.52, "formation_energy_eV_per_atom": -0.256, "structure_is_from": "OQMD"}, {"formula": "Hf2Ir", "space_group": "Pnma", "share_of_atoms": 0.3, "formation_energy_eV_per_atom": -0.812, "structure_is_from": "OQMD"}, {"formula": "HfZn2", "space_group": "Fd-3m", "share_of_atoms": 0.18, "formation_energy_eV_per_atom": -0.288, "structure_is_from": "the Materials Project"}], "energy_above_that_mixture_meV_per_atom": 45}, "notes_on_the_results": {"notes": ["No lower state came from starting with parallel or opposed spins."]}, "run_times": {"relaxation_and_ground_state": ["The learned potential PET-MAD, first guess at the structure, which DFT may not use (10 atoms): 11 s on 4 vCPUs (Intel Xeon).", "r²SCAN single point, 6 runs (10 atoms): from 10 s (256 k-points, light settings) to 43 s (256 k-points, spin-polarised, light settings) on 4 vCPUs, summing to 2.2 min.", "r²SCAN single point, 4 runs (20 atoms, 128 k-points, spin-polarised, light settings): 14 to 26 s each on 16 vCPUs, summing to 83 s.", "r²SCAN relaxation (10 atoms, 256 k-points, 5 steps): 14 s on 16 vCPUs (AMD EPYC).", "r²SCAN single point with band energies (10 atoms, 288 k-points, bands at 141 k-points): 10 s on 16 vCPUs (AMD EPYC).", "r²SCAN single point with density of states (10 atoms, 98 k-points, 784-point k-mesh for the density of states): 12 s on 4 vCPUs (AMD EPYC).", "r²SCAN+SOC single point with density of states (10 atoms, 98 k-points, 784-point k-mesh for the density of states): 28 s on 16 vCPUs (Intel Xeon).", "Together these used 47 vCPU-minutes."]}}